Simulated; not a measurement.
{"formula": "LiBF4", "space_group": "P3_121", "property": "spin–orbit splittings at the band edges", "method": {"name": "r²SCAN with spin–orbit coupling", "program": "dft", "known_error": "In our tests on 11 semiconductors with no atom heavier than tellurium, r²SCAN's split-off energies were typically 5% under the measured ones (in Carrier and Wei, arXiv:cond-mat/0403409), while its gaps are usually too narrow, and its spin splittings have had only one test against measurement (Sakano et al., arXiv:1205.3005)."}, "notes": ["The bands, and so the gap, were made self-consistent with spin–orbit coupling, with no atom moved.", "Coordinates of k are in the reciprocal axes of the conventional cell.", "The remaining notes are on the crystal's structure and ground state.", "The gap of a halide in r²SCAN is typically 25 to 35% too narrow, by our tests."], "structure": {"cell": {"a": 4.815, "c": 10.917}, "sites": [["Li", "3a", 0.4557, 0, "1/3"], ["B", "3b", 0.45, 0, "5/6"], ["F", "6c", 0.0889, 0.6628, 0.2657], ["F", "6c", 0.1529, 0.7418, 0.7983]], "relaxed_in": "r²SCAN", "starting_structure": "a measured one from the Crystallography Open Database"}, "values": {"r²SCAN_gap_without_the_coupling_eV": 9.42, "r²SCAN_gap_with_the_coupling_eV": 9.41, "valence_top_at": "near k = (0, 0.42, 0.17)", "conduction_bottom_at": "Γ", "valence_spin_splitting_meV": 6, "valence_spin_splitting_coefficient_α_eV_Å": "under 0.05", "conduction_spin_splitting_meV": 0, "conduction_spin_splitting_coefficient_α_eV_Å": "under 0.05"}, "ground_state": {"method": "r²SCAN", "program": "dft", "energy_above_hull_meV_per_atom": 5, "magnetic_order": "none"}, "notes_on_the_results": {"notes": ["Without the coupling, neither edge is a threefold level that lies clear of the other bands, so no split-off energy is given.", "Spins at the valence edge: the band's two branches lie 6.4 meV apart. The edge lies 0.158 Å⁻¹ from M, where time reversal makes them meet, and 1.3 meV higher than the band there. Near M they have no splitting that is linear in k, or one with a coefficient under 0.05 eV Å. The fit gives about 0.024, which is too small to be resolved here.", "Spins at the conduction edge: the band's two branches lie within 1 meV of each other. Near Γ they have no splitting that is linear in k, or one with a coefficient under 0.05 eV Å.", "The remaining notes are on the crystal's structure and ground state.", "The crystal lies 5 meV per atom above another structure of this formula, one from our own calculations in space group Cmcm."]}, "run_times": {"this_property": ["r²SCAN+SOC single point with band energies (18 atoms, 75 k-points, with a search for the band edges over many further k-points): 26 s on 16 vCPUs (AMD EPYC)."]}}